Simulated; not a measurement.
{"formula": "Ba2La3Cu2CmO10", "space_group": "Amm2", "property": "Bader charges", "method": {"name": "r²SCAN+U (U = 3 eV on Cu), with Bader's analysis of the density", "program": "our DFT code", "known_error": "In our tests on over 100 crystals, our DFT code's and VASP's mean charges of an element differed by 0.01 e in the median, and by about 0.3 e at most, in perchlorates, where our DFT code's match a calculation with all the electrons."}, "notes": ["Sites are numbered by element in the order of the structure's list, and are given only where an element's atoms differ by 0.05 e or more.", "A Bader charge is not an oxidation state: in a salt it's usually smaller, and in an alloy it also counts how the atoms share the space.", "Our own script averages the atoms' charges, and gives any maximum of the density on a bond between two like atoms of a non-metal or metalloid to those atoms.", "The values leave out spin–orbit coupling.", "The remaining notes are on the crystal's structure and ground state.", "Nearly all the compounds of Cm from which the hull is built are copies of like elements' compounds, so a missing competing phase is likelier than usual.", "In our tests on ten oxides and oxychlorides of divalent Cu, the gap in r²SCAN with a U missed measured ones by 0.4 eV on average, and was from 1.0 too narrow to 0.4 too wide.", "With spin–orbit coupling a gap in r²SCAN+U is usually too narrow, so it needn't be nearer the real one than the gap without.", "r²SCAN+U can choose the wrong magnetic order, or give one to a crystal that really has none."], "caution": "The crystal's structure or ground state is in some doubt; see the notes after the results.", "structure": {"cell": {"a": 5.862, "b": 9.639, "c": 9.584}, "sites": [["Ba", "4d", 0, 0.2478, 0], ["La", "2b", 0.5, 0, 0.4202], ["La", "4e", 0.5, 0.1743, 0.7479], ["Cu", "2a", 0, 0, 0.2448], ["Cu", "2a", 0, 0, 0.7509], ["Cm", "2b", 0.5, 0, 0.0729], ["O", "4c", 0.2376, 0, 0.6095], ["O", "4c", 0.239, 0, 0.8924], ["O", "4e", 0.5, 0.2476, 0.9964], ["O", "8f", 0.2396, 0.1382, 0.2433]], "relaxed_in": "r²SCAN+U (U = 3 eV on Cu)", "starting_structure": "a guess, made by putting other elements into another crystal's structure, with its cell estimated from like compounds, by learned potentials and a fit to DFT's volumes"}, "values": {"mean_charges_e": {"Ba": 1.55, "La": 2.07, "Cu": 1.01, "Cm": 2.06, "O": -1.34}, "charges_of_unlike_sites_e": {"O1": -1.33, "O2": -1.32, "O3": -1.4, "O4": -1.32}, "mean_basin_volumes_Å3": {"Ba": 23.4, "La": 17.2, "Cu": 11.8, "Cm": 16.3, "O": 13.2}}, "ground_state": {"method": "r²SCAN+U", "program": "our DFT code", "energy_above_hull_meV_per_atom": 2, "magnetic_order": "ferrimagnetic", "kind_of_order_is_decided_in_this_method": false}, "notes_on_the_results": {"notes": ["The remaining notes are on the crystal's structure and ground state.", "The magnetic order is undecided, since the lowest states are too close to rank with confidence."]}, "run_times": {"this_property": ["Our DFT code, r²SCAN+U single point with Bader charges (18 atoms, 144 k-points, spin-polarised): 81 s on 16 vCPUs (Intel Xeon)."]}}